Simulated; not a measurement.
{"formula": "CsErZnTe3", "space_group": "Cmcm", "property": "the gap and the moments in a hybrid functional", "method": {"name": "a hybrid functional, starting from the crystal as relaxed in r²SCAN+rVV10", "program": "dft", "settings": {"hybrid": "r2SCAN0"}, "run_in": "r²SCAN0", "as_run": ["The DFT code calculated the crystal as relaxed in r²SCAN+rVV10, with no atom moved, in r²SCAN0, which has 25% exact exchange at every range, with the rest of exchange and correlation from r²SCAN."], "in_general": "Bands and any moments are made self-consistent in the hybrid from the ground state's magnetic order, with atoms held and without spin–orbit coupling. The less a crystal screens, the more exact exchange it needs. In our tests against 125 nonmagnetic solids' measured gaps, HSE06 was mostly nearer where PBE0 gave under 5 eV, which averaged 0.5 too wide. PBE0 was nearer above. Beyond 6.5 eV both fell short. The DFT code gives the levels and the moments, and our own scripts find the band edges among them.", "caveats": ["The 4f electrons of Er are held in the core, so these bands lack their levels, some of which may really lie inside a gap.", "Spin–orbit coupling, which is left out, may narrow this gap. In our tests on 257 tellurides, pooled over methods from PBE and r²SCAN to hybrids and G₀W₀, it took 0.2 eV off the gap in the median, and up to 0.6.", "Our PAW files hold the 4f electrons of Er in the core, as those of a trivalent ion, so its 4f moments and levels are left out unless a method treats that shell by name."]}, "notes": ["The DFT code calculated the crystal as relaxed in r²SCAN+rVV10, with no atom moved, in r²SCAN0, which has 25% exact exchange at every range, with the rest of exchange and correlation from r²SCAN.", "The 4f electrons of Er are held in the core, so these bands lack their levels, some of which may really lie inside a gap."], "structure": {"cell": {"a": 4.353, "b": 16.746, "c": 11.537}, "sites": [["Cs", "4c", 0, 0.2552, 0.25], ["Er", "4a", 0, 0, 0], ["Zn", "4c", 0, 0.5402, 0.25], ["Te", "4c", 0, 0.942, 0.25], ["Te", "8f", 0, 0.3779, 0.5555]], "relaxed_in": "r²SCAN+rVV10", "starting_structure": "a measured one from the Crystallography Open Database"}, "values": {"band_gap_by_r²SCAN0_in_eV": 2.97}, "notes_on_the_results": {"notes": ["Band gap (r²SCAN0): 2.97 eV, indirect, from Γ to the zone-boundary point k = (0, 1, 0). The least direct gap is 3.00 eV, at Γ. Spin–orbit coupling, which is left out, may narrow this gap. In our tests on 257 tellurides, pooled over methods from PBE and r²SCAN to hybrids and G₀W₀, it took 0.2 eV off the gap in the median, and up to 0.6. r²SCAN+rVV10's own gap is 1.71 eV, and direct. Here k is in the reciprocal axes of the conventional cell."]}, "run_times": {"this_calculation": ["r²SCAN0 single point with band energies (12 atoms, 24 k-points, bands at 3 k-points): 3.1 min on 16 vCPUs (AMD EPYC)."]}}